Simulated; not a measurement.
{"formula": "Ru5PtAl6", "space_group": "Immm", "property": "plasma frequency and Fermi velocity", "method": {"name": "r²SCAN", "program": "The DFT code and BoltzTraP2 26.3.1", "known_error": "In our tests on 28 metals, its plasma frequencies missed the measured ones by 13% in the median and were mostly too high, most of all in the magnets Fe and FeSn, at 1.7 and 2.6 times the measured."}, "notes": ["BoltzTraP2 interpolated the bands from 1513 irreducible k-points. The sums over the Fermi surface are at 300 K, without spin–orbit coupling. The plasma frequency is Drude's, unscreened. All electrons are taken to have one mean free path λ, which isn't calculated. Correlations that make electrons heavier are left out."], "values": {"plasma_frequency_eV": 5.28, "rms_fermi_velocity_1e5_m_per_s": 4.65, "resistivity_times_mean_free_path_1e-16_ohm_m2": 9.71, "lowest_plasma_frequency_eV": 4.66, "highest_plasma_frequency_eV": 5.62, "resistivity_times_mean_free_path_along_best_axis_1e-16_ohm_m2": 8.71, "resistivity_times_mean_free_path_along_worst_axis_1e-16_ohm_m2": 11.6}, "structure": {"cell": {"a": 4.226, "b": 5.981, "c": 12.669}, "sites": [["Ru", "2a", 0, 0, 0], ["Ru", "4i", 0, 0, 0.338], ["Ru", "4j", 0.5, 0, 0.1679], ["Pt", "2d", 0.5, 0, 0.5], ["Al", "4h", 0, 0.2613, 0.5], ["Al", "8l", 0, 0.2442, 0.1702]], "relaxed_in": "r²SCAN", "starting_structure": "a calculated one from the Alexandria database"}, "ground_state": {"method": "r²SCAN", "program": "dft", "energy_above_hull_meV_per_atom": 4, "magnetic_order": "none"}, "notes_on_the_results": {"notes": ["The plasma frequency is 5.62 eV along a, 5.53 along b and 4.66 along c, with a root mean square of 5.28. On their own k-mesh, these sums have 0.66 states per eV and atom at the Fermi level.", "The resistivity times λ is 8.71 × 10⁻¹⁶ Ω m² along b, 9.25 along a and 11.6 along c, with a harmonic mean of 9.71."]}, "run_times": {"this_property": ["r²SCAN single point with band energies, 8 runs (12 atoms, 243 k-points): from 7 s (bands at 93 k-points) to 21 s (bands at 756 k-points) on 16 vCPUs (AMD EPYC), summing to 1.9 min.", "BoltzTraP2, band interpolation and Boltzmann transport, 4 runs (12 atoms): from 9 s (8 bands, 93 irreducible k-points) to 27 s (8 bands, 1,513 irreducible k-points) on 4 vCPUs (Intel Xeon), summing to 54 s.", "Together these used 33 vCPU-minutes."]}}